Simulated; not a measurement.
{"formula": "Rb2CeBiSe4", "space_group": "P2/m", "property": "relaxed structure and formation energy", "method": {"name": "r²SCAN+rVV10", "program": "dft"}, "notes": ["A learned potential took the relaxation's first steps, and DFT finished it. No distortion of lower symmetry was looked for, except any that an order of spins or orbitals brings, so the crystal may be unstable against one.", "The hull is built from a list of measured and predicted phases of these elements, in the same method. Most of those were relaxed by a learned potential and then loosely by DFT, which in a few left the potential's cell as it was.", "Without spin–orbit coupling, which lowers free atoms of Tl, Pb, Bi and Po, the cohesive energy is too high.", "A label such as Rb1 counts that element's sites, in the structure's order.", "The formation energy is relative to bcc Rb, fcc Ce, rhombohedral Bi and trigonal Se.", "Our list of phases has no other structure of this formula, so none was compared.", "r²SCAN leaves the 4f electron of trivalent Ce at the Fermi level, which can make an insulator a metal. A partly filled 4f shell has several states in r²SCAN, and a calculation can end in one that is up to 0.1 eV per atom above the lowest.", "Beside the open 4f shell of trivalent Ce, Eu or Yb, the gap in r²SCAN+rVV10 usually opens at the 4f levels, and was 4 to 8 times too narrow in our tests on five oxides.", "r²SCAN+rVV10 can choose the wrong magnetic order, or give one to a crystal that really has none.", "The moment on Ce is the spin alone, without the orbital moment, which opposes the spin and is usually larger."], "caution": "Some of these results are doubtful; see the notes after them.", "structure": {"cell": {"a": 7.522, "b": 4.344, "c": 8.287, "beta": 107.57}, "sites": [["Rb", "1a", 0, 0, 0], ["Rb", "1e", 0.5, 0.5, 0], ["Ce", "1f", 0, 0.5, 0.5], ["Bi", "1g", 0.5, 0, 0.5], ["Se", "2m", 0.2365, 0, 0.7041], ["Se", "2n", 0.267, 0.5, 0.2956]], "relaxed_in": "r²SCAN+rVV10", "before_relaxation": {"source": "a calculated one from the Alexandria database", "space_group": "P2/m", "cell": {"a": 7.593, "b": 4.412, "c": 8.382, "beta": 107.74}, "sites": [["Rb", "1a", 0, 0, 0], ["Rb", "1e", 0.5, 0.5, 0], ["Ce", "1f", 0, 0.5, 0.5], ["Bi", "1g", 0.5, 0, 0.5], ["Se", "2m", 0.2321, 0, 0.7001], ["Se", "2n", 0.2656, 0.5, 0.2992]]}}, "values": {"formation_energy_eV_per_atom": -1.466, "energy_above_hull_meV_per_atom": 0, "cohesive_energy_eV_per_atom": 3.89, "band_gap_eV": 0.66, "gap_is_direct": false, "least_direct_gap_eV": 0.73, "density_g_per_cm3": 5.38, "volume_Å3_per_atom": 32.27, "magnetic_order": "antiferromagnetic", "kind_of_order_is_decided_in_this_method": false, "net_moment_μB_per_formula_unit": 0.0, "dimensions_of_bonding": 3, "is_polar": false, "nearest_neighbours_Å": {"Bi–Se": 2.97, "Ce–Se": 2.99, "Rb–Se": 3.42}, "neighbours": {"Rb1": "6 Se (4 at 3.43 and 2 at 3.44 Å) [RbSe₆ octahedron, angles 79 to 101°]", "Rb2": "6 Se at 3.42 Å [RbSe₆ octahedron, angles 78 to 102°]", "Ce": "6 Se at 2.99 Å [CeSe₆ octahedron, angles 86 to 94°]", "Bi": "6 Se (2 at 2.97 and 4 at 2.98 Å) [BiSe₆ octahedron, angles 86 to 94°]", "Se1": "1 Bi at 2.97 Å, 2 Ce at 2.99 Å and 3 Rb (2 at 3.42 and 1 at 3.44 Å)", "Se2": "2 Bi at 2.98 Å, 1 Ce at 2.99 Å and 3 Rb (1 at 3.42 and 2 at 3.43 Å)"}, "lowest_mixture_of_other_formulas": [{"formula": "RbBiSe2", "space_group": "R-3m", "share_of_atoms": 0.5, "formation_energy_eV_per_atom": -0.917, "structure_is_by_analogy": true}, {"formula": "RbCeSe2", "space_group": "R-3m", "share_of_atoms": 0.5, "formation_energy_eV_per_atom": -2.017, "structure_is_from": "the Materials Project"}], "energy_above_that_mixture_meV_per_atom": 0}, "notes_on_the_results": {"notes": ["Through its 6 Se, Ce shares edges with 2 Ce and 4 Bi. Through its 6 Se, Bi shares edges with 4 Ce and 2 Bi. That count leaves out Rb.", "The magnetic order is undecided, since the states that were compared may fill their orbitals differently.", "Its gap is called direct or indirect in the zone of the magnetic cell, which is twice as large as the crystal's primitive cell and folds its bands. The calculation leaves out spin–orbit coupling, which may narrow or close its gap. In our tests on 266 insulators with bismuth, it took 0.45 eV off the gap in the median, and up to 1.7.", "Its bands and formation energy have no values with spin–orbit coupling, since the further runs for that didn't find the crystal's gap again, even without the coupling. In r²SCAN+rVV10 their gaps are 0.24 eV with it and 0.57 eV without it, on their own k-mesh."], "on_the_method": {"known_error": "On compounds with a large volume per atom in our tests, it missed measured formation enthalpies by 0.06 eV per atom and volumes by 1.7% on average. Its competing phases and elements may have used any of our builds. Put on one zero, their energies agreed within 0.13 meV per atom in nine of ten, but about one magnetic run in fifty ended in another state."}}, "run_times": {"relaxation_and_ground_state": ["The learned potential PET-MAD, first guess at the structure, which DFT may not use (8 atoms): 14 s on 4 vCPUs (AMD EPYC).", "r²SCAN+rVV10 single point, 6 runs (8 atoms, spin-polarised): from 73 s (36 k-points) to 2.7 min (48 k-points, light settings) on 4 vCPUs, summing to 10 min.", "r²SCAN+rVV10 single point, 10 runs (spin-polarised): from 24 s (16 atoms, 24 k-points, light settings) to 2.6 min (16 atoms, 80 k-points) on 16 vCPUs, summing to 9.9 min.", "r²SCAN+rVV10 relaxation, 4 runs (spin-polarised): from 48 s (8 atoms, 72 k-points, 6 steps) to 5.5 min (16 atoms, 80 k-points, 2 steps) on 16 vCPUs, summing to 11 min.", "r²SCAN+rVV10 single point (8 atoms, 50 k-points, light settings): 12 s on 4 vCPUs (Intel Xeon).", "r²SCAN+rVV10 single point with band energies, 4 runs (16 atoms, spin-polarised): from 2.6 min (80 k-points, bands at 91 k-points) to 5.3 min (80 k-points, bands at 26 k-points) on 16 vCPUs, summing to 15 min.", "r²SCAN+rVV10+SOC single point with band energies, 2 runs (16 atoms, 24 k-points): 9.5 min (bands at 11 k-points) and 52 min (with a search for the band edges over many further k-points) on 16 vCPUs (Intel Xeon).", "Together these used 27 vCPU-hours."]}}